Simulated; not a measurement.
{"formula": "HfRh3", "space_group": "Pm-3m", "property": "relaxed structure and ground state", "method": {"name": "revPBE+D3", "program": "dft", "in_general": "The crystal is relaxed with density functional theory in a plane-wave PAW code, using revPBE+D3, with spin. That is revPBE, a GGA functional, with the D3(BJ) correction for dispersion forces. DFT starts from a learned potential's guess (PET-MAD or PET-OMat) where that lies near the starting structure, and from the starting structure too where the guess goes far. A few collinear magnetic orders are tried wherever a moment survives, and the relaxation keeps the starting symmetry unless such an order lowers it. All this is at 0 K, for perfectly ordered crystals, without zero-point energy, spin–orbit coupling or a Hubbard U."}, "structure": {"cell": {"a": 3.892}, "sites": [["Hf", "1a", 0, 0, 0], ["Rh", "3c", 0, 0.5, 0.5]], "relaxed_in": "revPBE+D3", "starting_structure": "a measured one from the Crystallography Open Database", "before_relaxation": {"space_group": "Pm-3m", "cell": {"a": 3.911}, "sites": [["Hf", "1a", 0, 0, 0], ["Rh", "3c", 0, 0.5, 0.5]]}}, "values": {"volume_Å3_per_atom": 14.74, "density_g_per_cm3": 13.72, "formation_energy_eV_per_atom": -0.736, "band_gap_eV": 0.0, "magnetic_order": "none"}, "measured": ["Measured at an unlisted temperature: a = 3.911 Å (Transactions of the American Institute of Mining, Metallurgical and Petroleum Engineers 215, 976, 1959; COD 1537856). The relaxed volume is 1.4% smaller."], "notes_on_the_results": {"notes": ["Relaxed HfRh₃: space group Pm-3m, 4 atoms in the primitive cell, 14.74 Å³ per atom, 13.72 g/cm³", "Neighbours: Hf has 12 Rh at 2.75 Å [cuboctahedron]. Rh has 4 Hf at 2.75 Å and 8 Rh at 2.75 Å [cuboctahedron]. The shortest Hf–Hf distance is 3.89 Å.", "Formation energy: −0.736 eV per atom, from hcp Hf (space group P6_3/mmc) and fcc Rh (space group Fm-3m).", "Magnetism: no moments. No lower state came from starting with parallel or opposed spins.", "Band gap (revPBE+D3): none, so it is a metal. The density of states at the Fermi level, averaged over about 0.1 eV, is 0.86 per eV per atom."]}, "run_times": {"this_calculation": ["revPBE+D3 single point, 11 runs: from 1 s (4 atoms, 9×9×9 k-mesh, light settings) to 20 s (8 atoms, 432 k-points, spin-polarised, light settings) on 4 vCPUs, summing to 83 s.", "revPBE+D3 relaxation, 2 runs (4 atoms): 6 s (686 k-points, 5 steps) and 13 s (3,456 k-points, 4 steps) on 4 vCPUs (AMD EPYC).", "revPBE+D3 single point with band energies (4 atoms, 686 k-points, bands at 140 k-points): 3 s on 4 vCPUs (AMD EPYC).", "s-dftd3, D3 dispersion energies at several volumes (4 atoms): 1 s on 4 vCPUs (AMD EPYC).", "Together these used 7.1 vCPU-minutes."]}}